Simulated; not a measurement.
{"formula": "La2Pd4Zn3Ga", "space_group": "P-4m2", "property": "relaxed structure and formation energy", "method": {"name": "r²SCAN", "program": "dft", "known_error": "On alloys and other crystals with few anions or none in our tests, it missed measured formation enthalpies by 0.05 eV per atom and volumes by 1.5% on average. Its competing phases and elements may have used any of our builds. Put on one zero, their energies agreed within 0.13 meV per atom in nine of ten, but about one magnetic run in fifty ended in another state."}, "notes": ["A learned potential took the relaxation's first steps, and DFT finished it. No distortion of lower symmetry was looked for, except any that an order of spins or orbitals brings, so the crystal may be unstable against one.", "The hull is built from a list of measured and predicted phases of these elements, in the same method. Most of those were relaxed by a learned potential and then loosely by DFT, which in a few left the potential's cell as it was.", "In our tests the cohesive energies of 22 transition metals missed by 0.4 eV per atom on average, and a compound carries its elements' errors in proportion.", "The states at the Fermi level are averaged over about 0.1 eV.", "A label such as Pd1 counts that element's sites, in the structure's order.", "Our list of phases has no other structure of this formula, so none was compared."], "values": {"formation_energy_eV_per_atom": -0.715, "energy_above_hull_meV_per_atom": 29, "cohesive_energy_eV_per_atom": 3.87, "band_gap_eV": 0.0, "states_at_fermi_level_per_eV_per_atom": 0.54, "unenhanced_sommerfeld_coefficient_mJ_per_K2_per_mol_of_atoms": 1.28, "density_g_per_cm3": 8.31, "volume_Å3_per_atom": 19.36, "magnetic_order": "none", "dimensions_of_bonding": 3, "is_polar": false, "nearest_neighbours_Å": {"Pd–Zn": 2.51, "Pd–Ga": 2.55, "La–Zn": 3.3}, "neighbours": {"La": "6 Zn (4 at 3.30 and 2 at 3.39 Å), 8 Pd (4 at 3.31 and 4 at 3.36 Å) and 2 Ga at 3.39 Å", "Pd1 and Pd2": "4 Zn at 2.53 Å, 4 Pd at 3.05 Å and 4 La at 3.36 Å [distorted cuboctahedron]", "Pd3": "3 Zn (1 at 2.51 and 2 at 2.55 Å), 2 Ga at 2.55 Å and 4 La at 3.31 Å", "Zn1": "4 Pd at 2.55 Å, 4 Ga at 3.05 Å and 4 La at 3.39 Å [distorted cuboctahedron]", "Zn2": "5 Pd (1 at 2.51 and 4 at 2.53 Å) and 4 La at 3.30 Å", "Ga": "4 Pd at 2.55 Å, 4 Zn at 3.05 Å and 4 La at 3.39 Å [distorted cuboctahedron]"}, "lowest_mixture_of_other_formulas": [{"formula": "LaPd2Zn3", "space_group": "P6/mmm", "share_of_atoms": 0.6, "formation_energy_eV_per_atom": -0.64, "structure_is_by_analogy": true}, {"formula": "LaPd2Ga", "space_group": "Pnma", "share_of_atoms": 0.4, "formation_energy_eV_per_atom": -0.898, "structure_is_from": "the Materials Project"}], "energy_above_that_mixture_meV_per_atom": 29}, "structure": {"cell": {"a": 4.319, "c": 10.378}, "sites": [["La", "2g", 0, 0.5, 0.2477], ["Pd", "1a", 0, 0, 0], ["Pd", "1b", 0.5, 0.5, 0], ["Pd", "2g", 0, 0.5, 0.6304], ["Zn", "1c", 0.5, 0.5, 0.5], ["Zn", "2g", 0, 0.5, 0.8725], ["Ga", "1d", 0, 0, 0.5]], "relaxed_in": "r²SCAN", "before_relaxation": {"source": "a calculated one from the Alexandria database", "space_group": "P-4m2", "cell": {"a": 4.33, "c": 10.562}, "sites": [["La", "2g", 0, 0.5, 0.2448], ["Pd", "1a", 0, 0, 0], ["Pd", "1b", 0.5, 0.5, 0], ["Pd", "2g", 0, 0.5, 0.6316], ["Zn", "1c", 0.5, 0.5, 0.5], ["Zn", "2g", 0, 0.5, 0.8704], ["Ga", "1d", 0, 0, 0.5]]}}, "notes_on_the_results": {"notes": ["The formation energy is relative to double hcp La, fcc Pd (ferromagnetic in r²SCAN, unlike the real metal; the moments lower that metal by about 10 meV per Pd atom), hcp Zn and α-Ga.", "No lower state came from starting with parallel or opposed spins."]}, "run_times": {"relaxation_and_ground_state": ["The learned potential PET-MAD, first guess at the structure, which DFT may not use (10 atoms): 18 s on 4 vCPUs (AMD EPYC).", "r²SCAN single point, 8 runs (10 atoms): from 18 s (196 k-points, light settings) to 50 s (432 k-points) on 4 vCPUs (Intel Xeon), summing to 4.6 min.", "r²SCAN single point, 4 runs (20 atoms, spin-polarised, light settings): from 20 s to 46 s (both of those: 96 k-points) on 16 vCPUs, summing to 2.2 min.", "r²SCAN relaxation (10 atoms, 196 k-points, 7 steps): 45 s on 4 vCPUs (Intel Xeon).", "r²SCAN single point with band energies (10 atoms, 256 k-points, bands at 115 k-points): 8 s on 16 vCPUs (AMD EPYC).", "Together these used 60 vCPU-minutes."]}}